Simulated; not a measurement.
{"subject": "Diffusion of one Co adatom at a B step (with a triangular microfacet) of Au(111)", "series": ["Adatoms at a B step (with a triangular microfacet) of Au(111), in which the adatom changes", "Co adatoms at a B step (with a triangular microfacet) of metals' close-packed faces, in which the substrate's metal changes"], "substrate": "The cell has Au₉₆ and one adatom, in 11.60 × 13.60 Å at 90°, and is 25.6 Å high. It was cut from the fcc crystal (a = 4.101 Å in r²SCAN+rVV10), with close-packed rows along x, and its lowest 48 atoms are held. The slab is the vicinal (3 3 2) face, whose straight steps have no kinks and lie only five or six rows apart. The clean slab was relaxed in each semilocal method, also from one random shake, which found nothing lower by over 0.02 eV. No other reconstruction was tried, whatever the real face does.", "method": {"r²SCAN+rVV10": "Plane-wave PAW in the DFT code, with a cutoff of 510 eV (the middle of a smooth one), 3 × 3 k-points centred on Γ, Gaussian smearing of 0.15 eV extrapolated to zero, and a dipole correction. Spin is collinear, with a free moment. Each site and saddle is converged to 0.03 eV/Å on DFT's own forces, and each saddle's DFT curvature along its path is negative or nearly zero, unless a doubt says otherwise. Forces had an SCF tolerance of 1e-6 eV an atom, which is looser than the default. Each energy had the default, and the program's search for lower electronic states.", "PBEsol": "Converged in the same way at its own lattice constant (-0.4%), with a cutoff of 420 eV. Its points began at r²SCAN+rVV10's, and it had no search of its own for other sites or paths.", "RPBE": "Converged in the same way at its own lattice constant (+2.4%), with a cutoff of 420 eV. Its points began at r²SCAN+rVV10's, and it had no search of its own for other sites or paths.", "search": "The learned potential PET-OMat-S v1.0.0, corrected to this case's 48 r²SCAN+rVV10 points, proposed the structures. From 19 unlike places it found 7 sites and traced 6 paths between sites, and 3 exchanges with one surface atom, of which DFT followed the lowest if it came within about 0.6 eV of the hops. Every energy here is DFT's, but which sites a saddle joins, and the stability of each point in other directions, rest on that corrected potential.", "left_out": "The energies have no zero-point or thermal part, and no spin–orbit coupling. The cell is neutral, and the surface has no defects but those named."}, "known_errors": ["Against 5 measured barriers along steps, r²SCAN+rVV10's median error is 35% (0.27 eV), and against 10 measured Ehrlich–Schwoebel barriers it is 0.15 eV (120% of their mean size), with 0.68 eV the worst. PBEsol's are 39% and 136%, and RPBE's 30% and 98%. Always guessing the median measured value would err by 18% and 0.05 eV (44%), so both miss our marks. It was noticed afterwards that one measured descent probably counts from a trap at the step's brink. Counted so, r²SCAN+rVV10's median error falls to 0.10 eV (85%), which still misses. Real steps have kinks, at which descent can be easier. On flat faces, mostly of metals, r²SCAN+rVV10's barriers have a median error of 26% against 87 measurements, which misses our mark of 20%.", "Against 26 measured adsorption energies of metal atoms, nearly all on metals, r²SCAN+rVV10's median error is 26% (0.53 eV; always guessing the measured median gives 15%), and it binds too strongly in 21. That misses our mark of 10%.", "A harder search from other starts, begun on another potential, was made for 7 random cases of this sort (1 slower one had not ended, and may do worse). It changed none of 27 barriers by over 0.03 eV, and 1 more had a value in only one of the searches. Rearranged structures are only met by chance, and it met one over 0.1 eV below the usual search's lowest in none of those cases.", "In 4 random cases at steps, one more layer with a finer k-mesh and more vacuum changed barriers by a mean of 0.02 eV (4% of their mean size) and at most 0.05 eV, and adsorption energies by a mean of 0.01 eV (1% or less of their mean size) and at most 0.01 eV. It changed one case's Ehrlich–Schwoebel barriers by more, from +0.09 to -0.06 eV by a hop, and from -0.07 to -0.16 by exchange. Wider terraces weren't tried. "], "meanings": "An adsorption energy is from the clean slab and the free atom, and is negative where the atom binds. The terrace's hop runs along the step, between the first and second rows behind the edge's own. A barrier for descending counts from the lowest site at the brink, or from the terrace's if the brink has none. An Ehrlich–Schwoebel barrier is the descent's saddle less that of the terrace's hop. In an exchange the adatom takes the place of an atom of the edge, and pushes it out to the step's foot. Exchange on the terrace and along the foot isn't covered, though on some (100) faces it is the terrace's easier move.", "energies_eV": {"barrier for hopping on the terrace": {"r²SCAN+rVV10": 0.101, "PBEsol": 0.099, "RPBE": 0.102}, "barrier for hopping along the step's foot": {"r²SCAN+rVV10": 0.343, "PBEsol": 0.347, "RPBE": 0.262}, "barrier for descending by a hop": {"r²SCAN+rVV10": 0.46, "PBEsol": 0.535, "RPBE": 0.407}, "Ehrlich–Schwoebel barrier, by a hop": {"r²SCAN+rVV10": 0.312, "PBEsol": 0.336, "RPBE": 0.257}, "barrier for descending by exchange": {"r²SCAN+rVV10": 0.076, "PBEsol": 0.101, "RPBE": 0.058}, "Ehrlich–Schwoebel barrier, by exchange": {"r²SCAN+rVV10": -0.071, "PBEsol": -0.098, "RPBE": -0.092}, "energy at the step's foot, from the terrace": {"r²SCAN+rVV10": -0.783, "PBEsol": -0.811, "RPBE": -0.558}, "adsorption energy at the step's foot": {"r²SCAN+rVV10": -3.887, "PBEsol": -4.084, "RPBE": -2.921}}, "agreement_between_methods": ["The barrier for hopping along the step's foot spans 0.085 eV among these 3 methods, or 27% of their mean size.", "The adsorption energy at the step's foot spans 1.163 eV among these 3 methods, or 32% of their mean size.", "Of descent by a hop and descent by exchange, descent by exchange is lower in r²SCAN+rVV10, PBEsol and RPBE.", "They agree on the sign of each energy that more than one of them gives."], "rates_per_second": {"about": "At 25, 100, 250 and 400 °C, for crossing one copy of that saddle from the site that its barrier counts from, by transition-state theory with no tunnelling or recrossing. Every method takes r²SCAN+rVV10's prefactors, which treat the adatom alone, on a held slab, as a quantum harmonic oscillator. The prefactors haven't been checked against measurements, and an error of 0.1 eV in a barrier changes a rate 49-fold at 25 °C and 5.6-fold at 400 °C.", "hopping on the terrace": {"prefactor": "1.7e12, 1.7e12, 1.7e12, 1.7e12 (from vibrations of 1.7, 4.7 and 5.8 THz at the site, and 4.7 and 5.8 THz across the saddle)", "note": "The barrier is under 3 kT from 250 °C in r²SCAN+rVV10, PBEsol and RPBE. The motion is then no longer by separate hops, and the rate is only a scale.", "r²SCAN+rVV10": "3.3e10, 7.2e10, 1.8e11, 2.9e11", "PBEsol": "3.6e10, 7.7e10, 1.9e11, 3.0e11", "RPBE": "3.2e10, 7.0e10, 1.7e11, 2.9e11", "fastest_over_slowest": "1.1, 1.1, 1.1, 1.1"}, "hopping along the step's foot": {"prefactor": "2.6e12, 2.6e12, 2.6e12, 2.6e12 (from vibrations of 3.0, 4.7 and 5.6 THz at the site, and 5.0 and 6.2 THz across the saddle)", "r²SCAN+rVV10": "4.2e6, 6.1e7, 1.3e9, 7.1e9", "PBEsol": "3.6e6, 5.4e7, 1.2e9, 6.6e9", "RPBE": "9.8e7, 7.6e8, 7.9e9, 2.9e10", "fastest_over_slowest": "27, 14, 6.6, 4.3"}, "descending by a hop": {"prefactor": "3.2e12, 3.1e12, 3.1e12, 3.1e12 (from vibrations of 3.6, 3.7 and 5.9 THz at the site, and 4.6 and 5.7 THz across the saddle)", "r²SCAN+rVV10": "5.3e4, 1.9e6, 1.2e8, 1.1e9", "PBEsol": "2.9e3, 1.9e5, 2.2e7, 3.1e8", "RPBE": "4.2e5, 1.0e7, 3.8e8, 2.8e9", "fastest_over_slowest": "1.5e2, 54, 17, 9.1"}, "descending by exchange": {"prefactor": "1.7e12, 1.7e12, 1.7e12, 1.7e12 (assumed to be that for hopping on the terrace, so these rates may be tenfold off or more)", "note": "The barrier is under 3 kT from 25 °C in r²SCAN+rVV10 and RPBE, and from 250 °C in PBEsol. The motion is then no longer by separate hops, and the rate is only a scale.", "r²SCAN+rVV10": "8.7e10, 1.6e11, 3.1e11, 4.5e11", "PBEsol": "3.3e10, 7.2e10, 1.8e11, 2.9e11", "RPBE": "1.8e11, 2.8e11, 4.6e11, 6.2e11", "fastest_over_slowest": "5.3, 3.8, 2.6, 2.1"}}, "sites_and_saddles_in_r²SCAN+rVV10": {"terrace site": {"nearest_neighbours_A": "2 Au at 2.47, 1 Au at 2.75, 1 Au at 2.80", "distance_beyond_the_edge's_row_A": -4.84, "height_over_the_edge's_row_A": 1.93, "most_displaced_atom_of_the_slab": "Au, by 0.28 Å", "adatom's_Bader_charge_e": 0.53, "adatom's_Hirshfeld_moment_muB": 2.19, "cell's_moment_muB": 2.26, "change_in_the_work_function_eV": -0.33, "atoms_around_the_adatom_A": "Co 0.00 0.00 0.00; Au 1.64 0.34 -1.81; Au -1.64 0.34 -1.81; Au 0.00 2.54 -1.06; Au 0.00 -2.01 -1.95; Au 2.95 2.71 -1.25; Au -2.95 2.71 -1.25; Au 2.94 -2.10 -2.14; Au -2.94 -2.10 -2.14; Au 0.00 1.63 -3.92"}, "saddle on the terrace": {"energy_over_the_terrace_site_eV": 0.101, "nearest_neighbours_A": "2 Au at 2.46, 1 Au at 2.80, 1 Au at 2.85", "distance_beyond_the_edge's_row_A": -3.58, "height_over_the_edge's_row_A": 1.91, "most_displaced_atom_of_the_slab": "Au, by 0.30 Å", "adatom's_Bader_charge_e": 0.53, "adatom's_Hirshfeld_moment_muB": 2.19, "cell's_moment_muB": 2.27, "change_in_the_work_function_eV": -0.34, "adatom's_rough_share_of_the_motion_along_the_path": 0.86, "atoms_around_the_adatom_A": "Co 0.00 0.00 0.00; Au -0.85 -1.06 -2.05; Au 0.86 1.67 -1.59; Au -2.08 1.36 -1.28; Au 2.06 -0.89 -1.76; Au 0.70 -3.35 -2.33; Au -0.75 3.89 -1.24"}, "site at the brink": {"energy_over_the_terrace_site_eV": -0.047, "nearest_neighbours_A": "2 Au at 2.50, 1 Au at 2.51", "distance_beyond_the_edge's_row_A": -0.66, "height_over_the_edge's_row_A": 1.89, "most_displaced_atom_of_the_slab": "Au, by 0.11 Å", "adatom's_Bader_charge_e": 0.48, "adatom's_Hirshfeld_moment_muB": 2.19, "cell's_moment_muB": 2.27, "change_in_the_work_function_eV": -0.39, "atoms_around_the_adatom_A": "Co 0.00 0.00 0.00; Au 0.00 -1.51 -1.99; Au 1.53 1.03 -1.69; Au -1.54 1.02 -1.69; Au 2.90 -1.45 -1.97; Au -2.90 -1.45 -1.97"}, "saddle of the descent by a hop": {"energy_over_the_terrace_site_eV": 0.413, "nearest_neighbours_A": "2 Au at 2.46", "distance_beyond_the_edge's_row_A": 1.05, "height_over_the_edge's_row_A": 1.65, "most_displaced_atom_of_the_slab": "Au, by 0.14 Å", "adatom's_Bader_charge_e": 0.45, "adatom's_Hirshfeld_moment_muB": 2.32, "cell's_moment_muB": 2.29, "change_in_the_work_function_eV": -0.37, "adatom's_rough_share_of_the_motion_along_the_path": 0.89, "atoms_around_the_adatom_A": "Co 0.00 0.00 0.00; Au -1.57 -0.75 -1.74; Au 1.57 -0.75 -1.74; Au 0.00 0.85 -3.57; Au 0.00 -3.12 -2.05; Au -2.91 0.87 -3.63; Au 2.91 0.87 -3.63; Au -2.92 -3.17 -2.05; Au 2.92 -3.17 -2.05"}, "saddle of the descent by exchange": {"energy_over_the_terrace_site_eV": 0.03, "nearest_neighbours_A": "1 Au at 2.43, 1 Au at 2.48, 1 Au at 2.57, 1 Au at 2.88", "distance_beyond_the_edge's_row_A": -0.95, "height_over_the_edge's_row_A": 1.56, "most_displaced_atom_of_the_slab": "Au, by 0.81 Å", "adatom's_Bader_charge_e": 0.54, "adatom's_Hirshfeld_moment_muB": 2.21, "cell's_moment_muB": 2.24, "change_in_the_work_function_eV": -0.23, "adatom's_rough_share_of_the_motion_along_the_path": 0.27, "atoms_around_the_adatom_A": "Co 0.00 0.00 0.00; Au -0.39 2.01 -1.32; Au 1.26 -1.41 -1.61; Au -1.67 -1.24 -1.52; Au 2.34 1.12 -1.25; Au -3.08 1.18 -1.31; Au -0.27 0.28 -3.78; Au -0.28 -3.65 -2.04"}, "site at the step's foot": {"energy_over_the_terrace_site_eV": -0.783, "nearest_neighbours_A": "1 Au at 2.49, 2 Au at 2.66, 2 Au at 2.67", "distance_beyond_the_edge's_row_A": 2.37, "height_over_the_edge's_row_A": -0.28, "most_displaced_atom_of_the_slab": "Au, by 0.42 Å", "adatom's_Bader_charge_e": 0.57, "adatom's_Hirshfeld_moment_muB": 2.14, "cell's_moment_muB": 2.22, "change_in_the_work_function_eV": -0.09, "atoms_around_the_adatom_A": "Co 0.00 0.00 0.00; Au 0.00 -0.91 -2.31; Au 1.43 1.67 -1.50; Au -1.44 1.67 -1.49; Au 1.43 -2.25 -0.08; Au -1.43 -2.25 -0.08; Au 2.91 -0.71 -1.95; Au -2.92 -0.71 -1.96"}, "saddle along the step's foot": {"energy_over_the_terrace_site_eV": -0.44, "nearest_neighbours_A": "1 Au at 2.48, 1 Au at 2.52, 2 Au at 2.61", "distance_beyond_the_edge's_row_A": 2.26, "height_over_the_edge's_row_A": -0.22, "most_displaced_atom_of_the_slab": "Au, by 0.28 Å", "adatom's_Bader_charge_e": 0.55, "adatom's_Hirshfeld_moment_muB": 2.16, "cell's_moment_muB": 2.21, "change_in_the_work_function_eV": -0.12, "adatom's_rough_share_of_the_motion_along_the_path": 0.7, "atoms_around_the_adatom_A": "Co 0.00 0.00 0.00; Au 0.00 -2.48 0.01; Au 0.00 1.87 -1.69; Au 1.47 -0.69 -2.04; Au -1.48 -0.69 -2.04; Au 2.86 -2.30 -0.13; Au -2.86 -2.30 -0.13; Au 2.90 1.77 -1.65; Au -2.90 1.77 -1.65"}}, "clean_surface": {"work_function_eV": {"r²SCAN+rVV10": 5.19, "PBEsol": 5.21, "RPBE": 4.96}}, "free_atom": {"moment_muB": {"r²SCAN+rVV10": 3.0, "PBEsol": 3.0, "RPBE": 3.0}}, "run_times": ["r²SCAN+rVV10 relaxation of a bulk metal in the DFT code (1 atoms): 8 s on 8 vCPUs (AMD EPYC).", "r²SCAN+rVV10 relaxation of a clean slab (96 atoms): 1,033 s on 16 vCPUs (Intel Xeon).", "search for sites and paths on the learned potential PET-OMat-S v1.0.0 (97 atoms): 343 s on 8 vCPUs (AMD EPYC).", "r²SCAN+rVV10 single points that steer the search in the DFT code, 12 runs (97 atoms): 648 to 3,700 s each on 16 vCPUs (AMD EPYC, AMD EPYC 9755, Intel Xeon, Intel Xeon 6975P-C).", "search for sites and paths on the learned potential PET-OMat-S v1.0.0, corrected to the DFT points so far, 6 runs (97 atoms): 234 to 620 s each on 8 vCPUs (AMD EPYC, Intel Xeon).", "r²SCAN+rVV10 points that settle a minimum, and its search for lower states, in the DFT code, 5 runs (97 atoms): 50 to 154 s each on one H100.", "r²SCAN+rVV10 points that settle a saddle, and its search for lower states, in the DFT code, 6 runs (97 atoms): 88 to 251 s each on one H100.", "r²SCAN+rVV10 points that settle a minimum, and its search for lower states, in the DFT code (97 atoms): 1,357 s on 16 vCPUs (AMD EPYC).", "r²SCAN+rVV10 single point of a clean slab, with the search for lower states, in the DFT code (96 atoms): 1,977 s on 16 vCPUs (Intel Xeon 6975P-C).", "r²SCAN+rVV10 states of a free atom in the DFT code (1 atoms): 152 s on 8 vCPUs (AMD EPYC).", "r²SCAN+rVV10 single points for the adatom's vibrations in the DFT code, 5 runs (97 atoms): 99 to 158 s each on one H100.", "r²SCAN+rVV10 single points for the adatom's vibrations in the DFT code (97 atoms): 3,545 s on 16 vCPUs (AMD EPYC).", "PBEsol relaxation of a bulk metal in the DFT code (1 atoms): 7 s on 8 vCPUs (AMD EPYC).", "PBEsol relaxation of a clean slab, 2 runs (96 atoms): 101 to 1,015 s each on 16 vCPUs (Intel Xeon, Intel Xeon 6975P-C).", "PBEsol single point of a clean slab, with the search for lower states, in the DFT code (96 atoms): 1,478 s on 16 vCPUs (Intel Xeon).", "PBEsol states of a free atom in the DFT code (1 atoms): 26 s on 8 vCPUs (AMD EPYC).", "PBEsol points that settle a minimum, and its search for lower states, in the DFT code, 2 runs (97 atoms): 43 to 65 s each on one H100.", "PBEsol points that settle a saddle, and its search for lower states, in the DFT code, 5 runs (97 atoms): 52 to 153 s each on one H100.", "PBEsol points that settle a minimum, and its search for lower states, in the DFT code (97 atoms): 1,113 s on 16 vCPUs (AMD EPYC).", "RPBE relaxation of a bulk metal in the DFT code (1 atoms): 7 s on 8 vCPUs (AMD EPYC).", "RPBE relaxation of a clean slab, 2 runs (96 atoms): 78 to 1,030 s each on 16 vCPUs (AMD EPYC, Intel Xeon Platinum 8488C).", "RPBE single point of a clean slab, with the search for lower states, in the DFT code (96 atoms): 596 s on 16 vCPUs (Intel Xeon).", "RPBE states of a free atom in the DFT code (1 atoms): 30 s on 8 vCPUs (AMD EPYC).", "RPBE points that settle a minimum, and its search for lower states, in the DFT code, 2 runs (97 atoms): 46 to 60 s each on one H100.", "RPBE points that settle a saddle, and its search for lower states, in the DFT code, 5 runs (97 atoms): 61 to 285 s each on one H100.", "RPBE points that settle a minimum, and its search for lower states, in the DFT code (97 atoms): 1,601 s on 16 vCPUs (AMD EPYC)."]}